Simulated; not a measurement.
{"material": "amorphous Al₅₈Si₄₂ oxynitride with 50% N", "family": "silicate glasses and oxynitrides", "design": {"base": "Al", "second": "Si", "second_percent": 42, "third": null, "third_percent": 0, "fourth": null, "fourth_percent": 0, "nitrogen": 50}, "nominal_atomic_percent": {"Al": 24.49, "N": 28.89, "O": 28.89, "Si": 17.74}, "method": "One cell of this glass, which learned potentials quenched from the melt and DFT then relaxed. One cell's values scatter about the glass's. Springs kept the hot anions from pairing. So fast a quench leaves more disorder than a real glass has, and the composition may really crystallise or unmix. VASP then calculated the cells in r²SCAN+rVV10 at one k-point, without spin. A learned potential proposes how the ions follow a strain or a field, and directions in which it slides are pinned. That can leave one cell's modulus a fifth too high. The moduli are Voigt's averages, an upper bound. Neighbours are counted within 1.32 times the cation's usual distance to its three nearest anions, and their means are over the cations. The mean bond length averages each kind of bond's median. The formation energy is from the elements' crystals and molecules, with no correction. The electrons' responses are plain r²SCAN's. The spectrum is of independent electrons on a finer mesh, with the empty bands raised by HSE06's shift. Tauc's line is fitted where α is 30,000 to 200,000 per cm, and no gap is given where it ends well below the cells' lowest transitions. The index is at 633 nm, from ε∞ in a finite field, with that spectrum's dispersion.", "check_against_measurements": {"summary": "Against measurements on dense films and bulk glasses of oxides and oxynitrides, this method's mean error, and its root-mean-square error in a change, were: density 1% low and 5% (45 cases); Young's modulus 18% low and 21% (29 cases); index 1% high and 3% (34 cases); dielectric constant κ 3% low and 37% (76 cases); Tauc gap 13% low and 23% (31 cases, and 1 with no value). Over amorphous materials of all sorts, they were 1% high and 2% for 50 bond lengths, and 1% high and 13% for 53 coordination numbers. No formation energy or thermal conductivity was compared.", "properties": {"density": {"bar": "met", "least_change_taken_as_resolved": "12%"}, "Young's modulus": {"bar": "missed, with an error in a change of 21% (23% among films), against a bar of 11% and 64% for predicting no change", "least_change_taken_as_resolved": "26%"}, "refractive index": {"bar": "missed, with an error in a change of 4.1% among films, against a bar of 3.5% and 19% for predicting no change", "least_change_taken_as_resolved": "7%"}, "dielectric constant κ": {"bar": "missed, with an error in a change of 37% (45% among films), against a bar of 15% and 90% for predicting no change", "least_change_taken_as_resolved": "57%"}, "Tauc gap": {"bar": "missed, with an error in a change of 23%, against a bar of 9% and 39% for predicting no change", "least_change_taken_as_resolved": "26%"}, "mean bond length": {"bar": "missed, with an error in a change of 2.7% among films, against a bar of 2% and 22% for predicting no change", "least_change_taken_as_resolved": "4%"}, "mean coordination number": {"bar": "missed, with an error in a change of 13% (15% among films), against a bar of 10% and 69% for predicting no change", "least_change_taken_as_resolved": "17%"}}}, "atoms_in_the_cell": {"Al": 24, "N": 28, "O": 28, "Si": 17}, "density_g_per_cm3": 3.032, "youngs_modulus_gpa": 198.701, "mean_coordination": 4.22, "mean_bond_length_angstrom": 1.805, "formation_energy_ev_per_atom": -2.117, "static_dielectric_constant": 8.133, "refractive_index": 1.842, "tauc_gap_ev": 5.172, "bulk_modulus_gpa": 140.76, "shear_modulus_gpa": 78.555, "electronic_dielectric_constant": 3.318, "hse06_gap_between_levels_at_gamma_ev": 4.734, "failures": [], "structure_from_the_learned_potential": {"cubic_cell_side_angstrom": 10.248, "positions_angstrom": {"Al": [[5.987, 5.6, 4.755], [1.385, 8.818, 7.608], [8.929, 5.3, 3.385], [0.516, 5.355, 0.511], [8.905, 9.447, 7.781], [7.853, 6.335, 0.528], [4.071, 8.653, 7.852], [6.798, 9.969, 5.595], [5.581, 8.552, 0.91], [10.058, 9.145, 4.734], [4.963, 5.993, 1.948], [7.514, 7.89, 3.221], [4.457, 1.541, 8.015], [5.831, 3.74, 10.151], [5.872, 1.037, 0.645], [2.571, 7.493, 10.165], [2.136, 7.019, 2.981], [2.107, 4.222, 2.709], [7.337, 4.61, 7.485], [9.959, 3.042, 9.064], [4.54, 5.858, 9.085], [7.521, 1.573, 8.025], [1.873, 4.97, 7.98], [3.035, 3.611, 5.89]], "N": [[8.747, 6.953, 2.13], [4.346, 2.62, 6.526], [6.887, 9.927, 1.291], [9.828, 4.818, 4.992], [10.057, 8.19, 8.337], [7.202, 7.904, 9.853], [9.275, 5.717, 9.726], [0.638, 8.673, 3.135], [5.778, 7.64, 2.567], [2.491, 2.863, 1.556], [4.643, 6.845, 4.952], [1.241, 7.061, 1.136], [7.543, 6.473, 4.534], [1.963, 0.139, 1.252], [0.675, 9.884, 6.249], [2.108, 3.534, 4.355], [1.822, 6.504, 4.787], [5.896, 2.667, 1.358], [3.281, 8.473, 3.112], [7.989, 6.375, 7.399], [3.167, 1.679, 9.361], [7.357, 8.695, 6.948], [5.175, 7.234, 8.061], [8.165, 9.082, 4.563], [0.254, 4.586, 2.169], [1.326, 4.036, 9.515], [8.089, 3.744, 2.783], [2.625, 9.044, 9.086]], "O": [[6.464, 4.201, 5.911], [8.342, 3.214, 8.021], [0.383, 1.68, 8.156], [10.143, 2.121, 5.398], [2.797, 7.97, 6.739], [5.942, 2.395, 4.081], [3.276, 5.274, 6.692], [4.532, 10.016, 0.407], [1.431, 3.651, 6.756], [6.306, 5.396, 0.78], [9.152, 2.838, 0.344], [9.504, 9.118, 0.747], [8.715, 0.714, 6.903], [6.634, 1.432, 6.348], [2.071, 0.781, 3.6], [0.045, 1.889, 2.46], [3.197, 5.63, 2.428], [4.321, 7.121, 0.452], [9.754, 7.494, 5.589], [5.395, 9.48, 4.676], [2.72, 6.226, 8.95], [0.489, 5.931, 7.297], [6.02, 4.689, 8.635], [4.037, 4.21, 9.949], [5.611, 4.751, 3.223], [4.787, 10.16, 7.57], [6.022, 1.897, 9.086], [8.136, 0.144, 9.128]], "Si": [[9.498, 6.613, 8.32], [6.438, 3.317, 2.795], [6.788, 7.562, 8.156], [2.729, 3.143, 10.154], [2.104, 9.6, 2.81], [3.196, 6.674, 5.771], [0.662, 3.522, 5.22], [8.004, 9.398, 0.204], [0.408, 6.128, 5.584], [4.771, 8.229, 3.879], [9.454, 3.183, 1.901], [8.059, 7.555, 5.749], [10.122, 7.981, 1.732], [1.631, 1.574, 2.201], [0.047, 1.141, 6.674], [5.766, 2.646, 5.663], [2.955, 0.156, 10.119]]}}, "structure_relaxed_by_dft": {"cubic_cell_side_angstrom": 10.249, "positions_angstrom": {"Al": [[5.989, 5.595, 4.755], [1.382, 8.821, 7.615], [8.931, 5.306, 3.389], [0.515, 5.353, 0.513], [8.905, 9.447, 7.768], [7.85, 6.33, 0.533], [4.075, 8.653, 7.855], [6.813, 9.97, 5.584], [5.584, 8.562, 0.908], [10.059, 9.146, 4.737], [4.962, 5.995, 1.945], [7.514, 7.887, 3.23], [4.464, 1.539, 8.011], [5.824, 3.743, 10.15], [5.868, 1.046, 0.642], [2.58, 7.487, 10.171], [2.135, 7.018, 2.985], [2.109, 4.222, 2.704], [7.337, 4.606, 7.487], [9.959, 3.032, 9.067], [4.538, 5.853, 9.078], [7.522, 1.571, 8.027], [1.874, 4.971, 7.983], [3.036, 3.616, 5.885]], "N": [[8.751, 6.951, 2.137], [4.336, 2.606, 6.515], [6.884, 9.938, 1.288], [9.828, 4.824, 5.001], [10.051, 8.191, 8.339], [7.2, 7.908, 9.855], [9.274, 5.721, 9.732], [0.643, 8.665, 3.137], [5.78, 7.644, 2.563], [2.488, 2.86, 1.553], [4.641, 6.841, 4.939], [1.24, 7.062, 1.137], [7.547, 6.469, 4.535], [1.964, 0.138, 1.253], [0.665, 9.879, 6.259], [2.11, 3.533, 4.348], [1.826, 6.514, 4.79], [5.872, 2.675, 1.36], [3.281, 8.477, 3.113], [7.991, 6.375, 7.398], [3.165, 1.68, 9.353], [7.359, 8.693, 6.943], [5.175, 7.228, 8.05], [8.171, 9.083, 4.556], [0.256, 4.588, 2.173], [1.317, 4.035, 9.52], [8.09, 3.746, 2.783], [2.623, 9.042, 9.088]], "O": [[6.454, 4.2, 5.917], [8.346, 3.215, 8.028], [0.377, 1.672, 8.159], [10.141, 2.129, 5.397], [2.801, 7.975, 6.746], [5.946, 2.394, 4.078], [3.278, 5.277, 6.694], [4.528, 10.021, 0.414], [1.437, 3.656, 6.757], [6.306, 5.397, 0.783], [9.16, 2.834, 0.349], [9.502, 9.122, 0.75], [8.71, 0.719, 6.896], [6.63, 1.428, 6.351], [2.075, 0.777, 3.606], [0.044, 1.884, 2.472], [3.197, 5.63, 2.416], [4.325, 7.126, 0.451], [9.759, 7.494, 5.583], [5.404, 9.478, 4.675], [2.716, 6.225, 8.951], [0.491, 5.932, 7.304], [6.021, 4.696, 8.636], [4.031, 4.205, 9.937], [5.614, 4.757, 3.221], [4.806, 10.154, 7.595], [6.022, 1.906, 9.087], [8.132, 0.143, 9.119]], "Si": [[9.498, 6.615, 8.325], [6.438, 3.319, 2.788], [6.785, 7.563, 8.158], [2.72, 3.138, 10.152], [2.103, 9.6, 2.811], [3.201, 6.68, 5.772], [0.667, 3.526, 5.215], [8.001, 9.408, 0.204], [0.414, 6.129, 5.592], [4.772, 8.23, 3.873], [9.457, 3.183, 1.91], [8.061, 7.552, 5.747], [10.122, 7.983, 1.733], [1.631, 1.572, 2.203], [0.045, 1.141, 6.667], [5.762, 2.639, 5.66], [2.957, 0.156, 10.118]]}}, "run_times": ["melt and quench on the learned potential PET-MAD-S 1.6, 6 runs (97 to 102 atoms): 4,398 to 5,297 s each on 4 vCPUs (Intel Xeon).", "r²SCAN+rVV10 relaxation in VASP, 6 runs (97 to 102 atoms): 125 to 350 s each on 16 vCPUs (AMD EPYC, Intel Xeon).", "r²SCAN response to a field in VASP, 4 runs (97 to 102 atoms): 560 to 841 s each on 16 vCPUs (AMD EPYC).", "r²SCAN+rVV10 force constants in VASP, 4 runs (97 to 102 atoms): 351 to 556 s each on 16 vCPUs (AMD EPYC, Intel Xeon).", "r²SCAN+rVV10 elastic constants in VASP, 6 runs (97 to 102 atoms): 404 to 989 s each on 16 vCPUs (AMD EPYC, Intel Xeon).", "HSE06 levels in VASP, 4 runs (97 to 102 atoms): 73 to 102 s each on 16 vCPUs (AMD EPYC, Intel Xeon).", "r²SCAN optical spectrum in VASP, 4 runs (97 to 102 atoms): 272 to 465 s each on 16 vCPUs (AMD EPYC, Intel Xeon)."]}